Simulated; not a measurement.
{"formula": "CuAuF4", "space_group": "P-1", "property": "a calculation that gave no result", "of": {"calculation": "a fit to the energies of spin orders", "settings": {"transition": "Néel"}}, "method": {"name": "a fit to the energies of spin orders, for the crystal as relaxed in r²SCAN", "program": "The DFT code for the ground state"}, "notes": ["The remaining notes are on the crystal's structure and ground state.", "r²SCAN can choose the wrong magnetic order, or give one to a crystal that really has none."], "caution": "Some of these results are doubtful; see the notes after them.", "structure": {"cell": {"a": 5.341, "b": 5.579, "c": 6.083, "alpha": 69.4, "beta": 81.3, "gamma": 87.87}, "sites": [["Cu", "1a", 0, 0, 0], ["Cu", "1e", 0.5, 0.5, 0], ["Au", "2i", 0.2351, 0.6216, 0.5415], ["F", "2i", 0.1774, 0.9488, 0.2601], ["F", "2i", 0.2434, 0.2724, 0.825], ["F", "2i", 0.2687, 0.4474, 0.2771], ["F", "2i", 0.2753, 0.7527, 0.8265]], "relaxed_in": "r²SCAN", "starting_structure": "a calculated one from the Alexandria database"}, "ground_state": {"method": "r²SCAN", "program": "dft", "energy_above_hull_meV_per_atom": 101, "magnetic_order": "antiferromagnetic"}, "notes_on_the_results": {"notes": ["Those differ slightly, which adds to the error of any difference between the runs, and can by itself fail a check.", "The calculation in r²SCAN gave no ordering temperature. The couplings were to be fitted to the energies of collinear orders. 12 runs were made, in cells of up to 48 atoms, of which 2 are left out, for moments that changed their sizes or directions. The k-meshes have 18 to 36 points. That leaves too few to fix the couplings, so there are no values. Spins that turn over or change size with their order don't follow a Heisenberg model.", "The remaining notes are on the crystal's structure and ground state.", "The crystal's relaxation began in space group C2/c with 12 atoms in the primitive cell, and didn't keep that symmetry.", "Without a U, the gap in r²SCAN of a compound with moments on an open d shell can be several times too narrow."]}, "run_times": {"this_calculation": ["r²SCAN single point, 10 runs (spin-polarised): from 7 s (24 atoms, 36 k-points) to 18 s (48 atoms, 18 k-points) on 16 vCPUs (AMD EPYC), summing to 2.3 min.", "r²SCAN single point, 2 runs (spin-polarised): 33 s (24 atoms, 36 k-points) and 89 s (48 atoms, 18 k-points) on 16 vCPUs (AMD EPYC).", "Together these used 70 vCPU-minutes."]}}